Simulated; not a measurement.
{"formula": "Mg3Nb6O11", "space_group": "P-3m1", "property": "point defect", "of": {"defect": "Mg vacancy", "site": ["Mg", "1a", 0, 0, 0]}, "method": {"name": "HSE06 supercell at one k-point, with the atoms held where r²SCAN left them after a search in PBEsol, and corrected for its size", "program": "VASP 6.6.1, with our DFT code for the band gap and the permittivities, and pydefect 0.10.1 for the correction", "known_error": "This sort of defect wasn't checked systematically, but donors' levels deeper than 0.1 eV were 0.3 eV from measured ones on average, and anion vacancies' 0.5 eV."}, "caution": "Some of these results are doubtful; see the notes after them.", "structure": {"cell": {"a": 6.049, "c": 7.467}, "sites": [["Mg", "1a", 0, 0, 0], ["Mg", "2d", "1/3", "2/3", 0.0765], ["Nb", "6i", 0.1544, 0.8456, 0.653], ["O", "2d", "1/3", "2/3", 0.8123], ["O", "3f", 0.5, 0, 0.5], ["O", "6i", 0.1559, 0.8441, 0.1733]], "relaxed_in": "r²SCAN", "starting_structure": "a measured one from the Crystallography Open Database"}, "values": {"host_band_gap_eV": 1.23, "stable_charges": null, "transition_levels": [{"charges": "0/-2", "above_valence_band_eV": null, "below_conduction_band_eV": null}]}, "ground_state": {"method": "r²SCAN", "program": "our DFT code", "energy_above_hull_meV_per_atom": 0, "magnetic_order": "none"}, "notes_on_the_results": {"notes": ["Charges from +2 to −2 were calculated, in a supercell of 60 atoms whose images lie 9.6 Å apart. There, at one mean-value k-point, away from Γ, VASP relaxed 15 defect structures with PBEsol, and then, with r²SCAN, the best at each charge that the defect held. A relaxation stops, often at its first step in the second functional, once it is predicted to gain under 4 meV more in the first or 8 meV in the second, and that gain is counted. One that runs out of steps may have up to 50 meV left. The size correction (after Kumagai and Oba) uses a static permittivity of 10.3 to 14.3 by axis. Of two sites it is on the one that is lowest at a charge of 0, by 0.88 eV in PBEsol. Its other charges were started only there, and on another site its levels may differ.", "VASP then ran HSE06 on three of the defect's structures and on the perfect cell, with the atoms held. Those are the states that were stable in r²SCAN or might become so, and the hybrid hasn't tested any other charge. The valence-band top is the perfect cell's highest level, moved by r²SCAN's step from its k-point to the true top, and the gap of 1.2 eV is HSE06's by our DFT code.", "As the Fermi level rises through the gap, the defect's charge seems to go from 0 to −2. (0/−2) isn't settled: at a charge of −1, its hole might trap itself in so polar a crystal, and no distortion that would trap it was calculated. The charge of 0 may not be stable at all, since the state at a charge of −1 may lie lower. No positive state was found to be stable in the gap (though the crossing (+1/0) lies only 0.02 eV inside the valence band).", "Counting from the valence-band top, the study from r²SCAN's energies, in the same gap, has (0/−1) not settled; (−1/−2) not settled. Not all of that study's levels are settled.", "At a charge of 0, its 6 nearest O (at first 2.08 Å away) move about 0.15 Å outwards. At a charge of −2, its 6 nearest O (at first 2.08 Å away) move about 0.15 Å outwards.", "At a charge of 0 a carrier has a wide orbital, which in so small a cell gains up to 0.18 eV too much by exchange with itself, so it may be bound that much less.", "These further numbers aren't settled. By HSE06's own states, at +1, 0 and −2, (0/−2) lies 0.41 eV above the valence-band top. The energy of so spread a hole depends on the cell. At its one k-point, the perfect crystal's highest filled level lies 0.19 eV below the valence-band top, and the hole gains up to 0.18 eV by exchange with itself.", "The study in r²SCAN has these doubts, which the hybrid hasn't tested. Two or more of the vacancy's holes can bond the anions around it in many ways, and the search began from few of those. In our tests on cations' vacancies a wider one lowered some states by over 1 eV, and changed the stable charges of 25 of 38, mostly by adding a positive one low in the gap. So at the charges that hold that many holes the energy may be too high, and a stable charge or a level may be missing or wrong.", "The remaining notes are on the crystal's structure and ground state.", "At its size, the gap in r²SCAN is typically 20 to 40% too narrow, by our tests, and can be under half the real one."]}, "run_times": {"this_property": ["Our DFT code, r²SCAN single point (20 atoms, 36 k-points): 5 s on 4 vCPUs (Intel Xeon 6975P-C).", "Our DFT code, HSE06 single point with band energies (20 atoms, 100 k-points, bands at 2 k-points): 1.9 min on 16 vCPUs (AMD EPYC).", "Our DFT code, r²SCAN single point with band energies (20 atoms, 100 k-points, bands at 4 k-points): 6 s on 4 vCPUs (AMD EPYC).", "Our DFT code, r²SCAN DFPT Γ-point phonons, permittivity and Born charges with their ground state (20 atoms, 5×5×5 k-mesh, 5×5×5 k-mesh for the density and further k-points of its own for the field's response): 3.2 min on 4 vCPUs (Intel Xeon Platinum 8488C).", "pydefect, finite-size charge corrections, 15 runs: 2 to 3 s each on 4 vCPUs, summing to 31 s.", "Its runs, timed or not, include those on the perfect crystal, and the semilocal search for the defect's structures."]}}